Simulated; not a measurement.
{"formula": "Rb2ZnH4", "space_group": "Pnma", "property": "point defect", "of": {"defect": "interstitial Zn"}, "method": {"name": "DD-RSH-CAM supercell at one k-point, with the atoms held where r²SCAN left them after a search in PBEsol, and corrected for its size", "program": "VASP 6.6.1, with our DFT code for the band gap and the permittivities, and pydefect 0.10.1 for the correction"}, "notes": ["Charges from +2 to −2 were calculated, in a supercell of 56 atoms whose images lie 10.1 Å apart. There, at one mean-value k-point, away from Γ, VASP relaxed eleven defect structures with PBEsol, and then, with r²SCAN, the best at each charge that the defect held. A relaxation stops, often at its first step in the second functional, once it is predicted to gain under 4 meV more in the first or 8 meV in the second, and that gain is counted. One that runs out of steps may have up to 50 meV left. The size correction (after Kumagai and Oba) uses a static permittivity of 6.5 to 7.2 by axis.", "Each charge's spin was chosen at a k-point that splits degenerate levels, and in PBEsol unless another came close there, so a higher one may be the true one. Only its likeliest places were calculated, so a lower one may have been missed. Only the nearest neighbours are listed, so longer bonds may be left out.", "The remaining notes are on the crystal's structure and ground state.", "The gap in r²SCAN is typically 20 to 30% too narrow, by our tests."], "caution": "Some of these results are doubtful; see the notes after them.", "structure": {"cell": {"a": 8.142, "b": 5.997, "c": 10.55}, "sites": [["Rb", "4c", 0.0172, 0.25, 0.185], ["Rb", "4c", 0.3407, 0.25, 0.9045], ["Zn", "4c", 0.2578, 0.25, 0.5825], ["H", "4c", 0.1949, 0.25, 0.4337], ["H", "4c", 0.459, 0.25, 0.5937], ["H", "8d", 0.1835, 0.0261, 0.652]], "relaxed_in": "r²SCAN", "starting_structure": "a calculated one from the Materials Project"}, "values": {"host_band_gap_eV": 6.87, "stable_charges": [2, 1, 0, -1], "transition_levels": [{"charges": "+2/+1", "above_valence_band_eV": 3.46, "below_conduction_band_eV": 3.42}, {"charges": "+1/0", "above_valence_band_eV": 3.76, "below_conduction_band_eV": 3.11}, {"charges": "0/-1", "above_valence_band_eV": 5.75, "below_conduction_band_eV": 1.13}]}, "ground_state": {"method": "r²SCAN", "program": "our DFT code", "energy_above_hull_meV_per_atom": 0, "magnetic_order": "none"}, "notes_on_the_results": {"notes": ["VASP then ran DD-RSH-CAM on five of the defect's structures and on the perfect cell, with the atoms held. Those are the states that were stable in r²SCAN or might become so, and the hybrid hasn't tested any other charge. The valence-band top is the perfect cell's highest level, moved by r²SCAN's step from its k-point to the true top, and the gap of 6.9 eV is DD-RSH-CAM's by our DFT code. DD-RSH-CAM's share of exact exchange falls from 100% at short range to 34% at long range, which is the inverse of the crystal's electronic permittivity, and is half way between at 0.4 Å.", "As the Fermi level rises through the gap, the defect's charge goes from +2 to +1, then 0, then −1. (+2/+1) lies 3.46 eV above the valence-band top and 3.42 eV below the conduction-band bottom. (+1/0) lies 3.76 eV above the valence-band top and 3.11 eV below the conduction-band bottom. (0/−1) lies 5.75 eV above the valence-band top and 1.13 eV below the conduction-band bottom.", "Counting from the valence-band top, the study from r²SCAN's energies, in HSE06's gap of 5.2 eV, has (+2/+1) at 2.37 eV; (+1/0) at 2.38 eV; (0/−1) at 4.67 eV. That puts (+2/+1) 2.83 eV, (+1/0) 2.81 eV and (0/−1) 0.52 eV below HSE06's conduction-band bottom.", "At a charge of +2, it has 4 H at 1.74 to 1.80 Å, and 2 Rb atoms have moved 0.8 Å away from it. At a charge of +1, with one unpaired electron and 45% of the atoms' spin on one Zn, it has 4 H at 1.78 to 1.99 Å, and 2 H atoms have moved 1.0 to 1.3 Å off their sites. At a charge of 0, it has 2 H at 2.00 to 2.09 Å, and one H atom has moved 1.7 Å away from it. At a charge of −1, with one unpaired electron and 70% of the atoms' spin on one Zn and three Rb, it has 2 H at 1.98 to 2.09 Å, and one H atom has moved 1.8 Å away from it.", "At a charge of −2 at least one starting structure didn't settle, or rearranged the whole cell, and is left out."], "on_the_method": {"known_error": "This sort of defect wasn't checked systematically, but donors' levels deeper than 0.1 eV were 0.4 eV from measured ones on average, and anion vacancies' 0.2 eV."}}, "run_times": {"this_property": ["Our DFT code, r²SCAN DFPT permittivity and Born charges with their ground state (28 atoms, 24 k-points, further k-points of its own for the field's response): 19 s on 16 vCPUs (AMD EPYC).", "Our DFT code, RPA@r²SCAN dielectric matrix at one q-point with its ground state (28 atoms, 2 k-points, 2,149 empty bands, 100 eV screening cutoff): 1.7 min on 16 vCPUs (AMD EPYC).", "Our DFT code, DD-RSH-CAM single point (28 atoms, 18 k-points): 87 s on 16 vCPUs (AMD EPYC).", "Our DFT code, DD-RSH-CAM's screened stand-in single point with band energies (28 atoms, 18 k-points, bands at 4 k-points): 2.5 min on 16 vCPUs (AMD EPYC).", "Our DFT code, r²SCAN single point (28 atoms, 24 k-points): 13 s on 4 vCPUs (AMD EPYC).", "Our DFT code, HSE06 single point with band energies (28 atoms, 18 k-points, bands at 4 k-points): 2.6 min on 16 vCPUs (AMD EPYC).", "Our DFT code, r²SCAN single point with band energies (28 atoms, 54 k-points, bands at 4 k-points): 7 s on 16 vCPUs (AMD EPYC).", "Our DFT code, r²SCAN DFPT Γ-point phonons, permittivity and Born charges with their ground state (28 atoms, 24 k-points, further k-points of its own for the field's response): 58 s on 16 vCPUs (AMD EPYC).", "pydefect, finite-size charge corrections, 17 runs: 2 s each on 4 vCPUs, summing to 34 s.", "Its runs, timed or not, include those on the perfect crystal, and the semilocal search for the defect's structures."]}}